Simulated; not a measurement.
{"formula": "Mg6CrVO8", "space_group": "P4/mmm", "property": "relaxed structure and formation energy", "method": {"name": "r²SCAN", "program": "dft", "known_error": "On oxides and halides in our tests, it missed measured formation enthalpies by 0.07 eV per atom and volumes by 1% on average. Its competing phases and elements may have used any of our builds. Put on one zero, their energies agreed within 0.13 meV per atom in nine of ten, but about one magnetic run in fifty ended in another state."}, "notes": ["A learned potential took the relaxation's first steps, and DFT finished it. No distortion of lower symmetry was looked for, except any that an order of spins or orbitals brings, so the crystal may be unstable against one.", "The hull is built from a list of measured and predicted phases of these elements, in the same method. Most of those were relaxed by a learned potential and then loosely by DFT, which in a few left the potential's cell as it was.", "In our tests the cohesive energies of 22 transition metals missed by 0.4 eV per atom on average, and a compound carries its elements' errors in proportion.", "A label such as Mg1 counts that element's sites, in the structure's order.", "Without a U, r²SCAN can turn an insulating oxide or halide with moments into a metal.", "r²SCAN can give a metal moments that are too large, or that the real one lacks, and can choose the wrong order.", "r²SCAN puts the magnetic metals Cr, Fe and Co too low in energy beside many of their compounds, so this crystal's energy above the hull may be too high."], "caution": "Some of these results are doubtful; see the notes after them.", "structure": {"cell": {"a": 4.251, "c": 8.463}, "sites": [["Mg", "1a", 0, 0, 0], ["Mg", "1b", 0, 0, 0.5], ["Mg", "4i", 0, 0.5, 0.2496], ["Cr", "1c", 0.5, 0.5, 0], ["V", "1d", 0.5, 0.5, 0.5], ["O", "2e", 0, 0.5, 0.5], ["O", "2f", 0, 0.5, 0], ["O", "2g", 0, 0, 0.2501], ["O", "2h", 0.5, 0.5, 0.249]], "relaxed_in": "r²SCAN", "before_relaxation": {"source": "a calculated one from the Materials Project", "space_group": "P4/mmm", "cell": {"a": 4.271, "c": 8.807}, "sites": [["Mg", "1a", 0, 0, 0], ["Mg", "1b", 0, 0, 0.5], ["Mg", "4i", 0, 0.5, 0.2531], ["Cr", "1c", 0.5, 0.5, 0], ["V", "1d", 0.5, 0.5, 0.5], ["O", "2e", 0, 0.5, 0.5], ["O", "2f", 0, 0.5, 0], ["O", "2g", 0, 0, 0.2489], ["O", "2h", 0.5, 0.5, 0.2563]]}}, "values": {"formation_energy_eV_per_atom": -2.685, "energy_above_hull_meV_per_atom": 93, "cohesive_energy_eV_per_atom": 5.26, "band_gap_eV": 0.0, "states_at_fermi_level_per_eV_per_atom": 0.04, "unenhanced_sommerfeld_coefficient_mJ_per_K2_per_mol_of_atoms": 0.09, "density_g_per_cm3": 4.09, "volume_Å3_per_atom": 9.56, "magnetic_order": "antiferromagnetic", "kind_of_order_is_decided_in_this_method": true, "net_moment_μB_per_formula_unit": 0.0, "dimensions_of_bonding": 3, "is_polar": false, "nearest_neighbours_Å": {"Cr–O": 2.11, "Mg–O": 2.11, "V–O": 2.12}, "neighbours": {"Mg1, Mg2 and Mg3": "6 O at 2.11 to 2.13 Å [MgO₆ octahedron]", "Cr": "6 O (2 at 2.11 and 4 at 2.13 Å) [CrO₆ octahedron]", "V": "6 O (2 at 2.12 and 4 at 2.13 Å) [VO₆ octahedron]", "O1": "4 Mg (2 at 2.12 and 2 at 2.13 Å) and 2 V at 2.13 Å", "O2": "4 Mg (2 at 2.11 and 2 at 2.13 Å) and 2 Cr at 2.13 Å", "O3": "6 Mg (1 at 2.11, 1 at 2.12 and 4 at 2.13 Å)", "O4": "1 Cr at 2.11 Å, 1 V at 2.12 Å and 4 Mg at 2.13 Å"}, "shortest_distances_of_other_pairs_Å": {"Mg–Mg": 3.0, "Mg–Cr": 3.0, "Mg–V": 3.0}, "lowest_mixture_of_other_formulas": [{"formula": "MgO", "space_group": "Fm-3m", "share_of_atoms": 0.667, "formation_energy_eV_per_atom": -2.973, "structure_is_from": "the Materials Project"}, {"formula": "MgV2O4", "space_group": "Fd-3m", "share_of_atoms": 0.219, "formation_energy_eV_per_atom": -2.759, "structure_is_from": "the Materials Project"}, {"formula": "MgCr2O4", "space_group": "Fd-3m", "share_of_atoms": 0.073, "formation_energy_eV_per_atom": -2.637, "structure_is_from": "the Materials Project"}, {"formula": "Cr", "share_of_atoms": 0.042}], "energy_above_that_mixture_meV_per_atom": 93}, "notes_on_the_results": {"notes": ["The states at the Fermi level are averaged over about 0.1 eV. Its bands overlap so little that this average may be what gives it most of them, so they and the Sommerfeld coefficient are only rough.", "Through its 6 O, Mg1 shares edges with 8 Mg and 4 Cr, and corners with 6 Mg (Mg–O–Mg 180°). Through its 6 O, Mg2 shares edges with 8 Mg and 4 V, and corners with 6 Mg (Mg–O–Mg 180°). Through its 6 O, Mg3 shares edges with 8 Mg, 2 Cr and 2 V, and corners with 6 Mg (Mg–O–Mg 180°). Through its 6 O, Cr shares edges with 12 Mg, and corners with 4 Cr (Cr–O–Cr 180°) and 2 V. Through its 6 O, V shares edges with 12 Mg, and corners with 2 Cr and 4 V (V–O–V 180°).", "The formation energy is relative to hcp Mg, antiferromagnetic bcc Cr, bcc V and O₂ molecules.", "Another structure of this formula, one from the Materials Project in space group P4/mmm too but with its atoms arranged differently, lies 10 meV per atom below the crystal. That structure has a formation energy of −2.695 eV per atom and 9.6 Å³ per atom, and is listed with 16 atoms in its primitive cell. On its own mesh of k-points, that structure's gap is zero in r²SCAN (a full calculation may find another magnetic order, and a gap that differs by about 1 eV).", "In its magnetic order, a distortion shifts atoms by up to 0.01 Å, which is averaged out in the structure that is given.", "Any gap is under 0.05 eV, as the valence and conduction bands touch or nearly do."]}, "run_times": {"relaxation_and_ground_state": ["The learned potential PET-OMat, first guess at the structure, which DFT may not use (16 atoms): 9 s on 4 vCPUs (AMD EPYC).", "r²SCAN single point, 6 runs (16 atoms, spin-polarised): from 13 s (192 k-points, light settings) to 25 s (196 k-points, light settings) on 4 vCPUs (Intel Xeon), summing to 1.9 min.", "r²SCAN single point, 12 runs (spin-polarised): from 8 s (32 atoms, 96 k-points, light settings) to 2.0 min (64 atoms, 294 k-points) on 16 vCPUs (Intel Xeon), summing to 6.2 min.", "r²SCAN relaxation, 6 runs (spin-polarised): from 11 s (16 atoms, 294 k-points, 8 steps) to 2.3 min (64 atoms, 294 k-points, 5 steps) on 16 vCPUs, summing to 5.9 min.", "r²SCAN single point with band energies, 3 runs (64 atoms, 294 k-points, spin-polarised): from 2.4 min (bands at 44 k-points) to 3.2 min (bands at 35 k-points) on 16 vCPUs (Intel Xeon), summing to 8.3 min.", "Together these used 5.6 vCPU-hours."]}}